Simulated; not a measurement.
{"formula": "La6In2CN", "space_group": "Fm-3m", "property": "relaxed structure and formation energy", "method": {"name": "r²SCAN", "program": "dft", "known_error": "On alloys and other crystals with few anions or none in our tests, it missed measured formation enthalpies by 0.05 eV per atom and volumes by 1.5% on average. Its competing phases and elements may have used any of our builds. Put on one zero, their energies agreed within 0.13 meV per atom in nine of ten, but about one magnetic run in fifty ended in another state."}, "notes": ["A learned potential took the relaxation's first steps, and DFT finished it. No distortion of lower symmetry was looked for, except any that an order of spins or orbitals brings, so the crystal may be unstable against one.", "The hull is built from a list of measured and predicted phases of these elements, in the same method. Most of those were relaxed by a learned potential and then loosely by DFT, which in a few left the potential's cell as it was.", "The states at the Fermi level are averaged over about 0.1 eV.", "Our list of phases has no other structure of this formula, so none was compared."], "values": {"formation_energy_eV_per_atom": -0.754, "energy_above_hull_meV_per_atom": 0, "cohesive_energy_eV_per_atom": 4.83, "band_gap_eV": 0.0, "states_at_fermi_level_per_eV_per_atom": 0.46, "unenhanced_sommerfeld_coefficient_mJ_per_K2_per_mol_of_atoms": 1.08, "density_g_per_cm3": 6.42, "volume_Å3_per_atom": 28.16, "magnetic_order": "none", "dimensions_of_bonding": 3, "is_polar": false, "nearest_neighbours_Å": {"La–N": 2.59, "La–C": 2.61, "La–In": 3.68}, "neighbours": {"La": "1 N at 2.59 Å, 1 C at 2.61 Å (N–La–C 180°), 8 La (4 at 3.67 and 4 at 3.69 Å) and 4 In at 3.68 Å", "In": "12 La at 3.68 Å [cuboctahedron]", "C": "6 La at 2.61 Å [CLa₆ octahedron]", "N": "6 La at 2.59 Å [NLa₆ octahedron]"}, "lowest_mixture_of_other_formulas": [{"formula": "La3InN", "space_group": "Pm-3m", "share_of_atoms": 0.5, "formation_energy_eV_per_atom": -1.038, "structure_is_from": "the Materials Project"}, {"formula": "La9In3C2", "space_group": "P-3m1", "share_of_atoms": 0.412, "formation_energy_eV_per_atom": -0.479, "structure_is_from": "Alexandria"}, {"formula": "La4C7", "space_group": "P2_1/c", "share_of_atoms": 0.065, "formation_energy_eV_per_atom": -0.325, "structure_is_by_analogy": true}, {"formula": "LaIn", "space_group": "I4/mmm", "share_of_atoms": 0.024, "formation_energy_eV_per_atom": -0.66, "structure_is_from": "our own calculations"}], "energy_above_that_mixture_meV_per_atom": -1}, "structure": {"cell": {"a": 10.405}, "sites": [["La", "24e", 0.2507, 0, 0], ["In", "8c", 0.25, 0.25, 0.25], ["C", "4a", 0, 0, 0], ["N", "4b", 0.5, 0.5, 0.5]], "relaxed_in": "r²SCAN", "before_relaxation": {"source": "a guess, made by putting other elements into another crystal's structure, and relaxing or resizing it with learned potentials", "space_group": "Fm-3m", "cell": {"a": 10.328}, "sites": [["La", "24e", 0.2508, 0, 0], ["In", "8c", 0.25, 0.25, 0.25], ["C", "4a", 0, 0, 0], ["N", "4b", 0.5, 0.5, 0.5]]}}, "notes_on_the_results": {"notes": ["The formation energy is relative to double hcp La, tetragonal In, graphite and N₂ molecules.", "The relaxed crystal is itself among the listed phases, one built by analogy with a form of La₆In₂CO.", "No lower state came from starting with parallel spins."]}, "run_times": {"relaxation_and_ground_state": ["The learned potential PET-MAD, first guess at the structure, which DFT may not use (10 atoms): 9 s on 4 vCPUs (AMD EPYC).", "r²SCAN single point, 5 runs (10 atoms): from 7 s (5×5×5 k-mesh, light settings) to 13 s (5×5×5 k-mesh, spin-polarised, light settings) on 4 vCPUs (AMD EPYC), summing to 54 s.", "r²SCAN relaxation (10 atoms, 5×5×5 k-mesh, 4 steps): 10 s on 4 vCPUs (AMD EPYC).", "r²SCAN single point with band energies (10 atoms, 6×6×6 k-mesh, bands at 47 k-points): 19 s on 4 vCPUs (AMD EPYC).", "Together these used 6.1 vCPU-minutes."]}}